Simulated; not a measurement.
{"formula": "Ga2GeSe", "space_group": "I-42d", "property": "thermal expansion", "method": {"name": "the quasi-harmonic approximation to first order (Grüneisen's relation), by finite displacements in r²SCAN", "program": "The DFT code for the forces and stresses, with our own scripts for the phonons and their sums", "known_error": "In our test of r²SCAN on 31 insulators without moments, mostly simple and all bonded in three dimensions, the mean coefficient near 300 K was typically 9% from the measured one, and nine in ten were within 20%, while the seven whose axes were compared, all uniaxial, were typically 1 × 10⁻⁶/K off along an axis and 4 at worst, which a crystal that expands more may exceed."}, "notes": ["The phonons are frozen waves at 3 special wavevectors, in supercells of up to 32 atoms, with the crystal pulled and pushed by up to 0.8%.", "The modes and the stiffness are kept as at 0 K, so above 300 K a real crystal's coefficient usually rises further than these do.", "The full quasi-harmonic approximation, which lets the crystal soften as it swells and here, as a simplification, takes each frequency as a straight line in the strain, tends to overshoot in insulators.", "The listed modes are at the volume of 0 K, and their Grüneisen parameters are for pressure from all sides. A single mode's is less sure than a group's, above all at a low frequency.", "Left out are defects, melting and other changes of phase, and any anharmonicity beyond the modes' shift with strain.", "A mean coefficient is over the directions, and at one temperature unless a range is named. The bulk moduli are Reuss's bound. Those at 0 and 300 K are the static lattice's at those temperatures' volumes, so they have only the softening that comes from swelling. The modes are grouped by frequency, and their Grüneisen parameters are weighted by heat capacity. Those, the thermal pressures and any compliances are at the volume of 0 K with zero-point motion, and the mean coefficient is the thermal pressure over three times the modulus there.", "Wavevectors q are in the reciprocal axes of the conventional cell."], "structure": {"cell": {"a": 5.728, "c": 11.579}, "sites": [["Ga", "8d", 0.2283, 0.25, 0.125], ["Ge", "4a", 0, 0, 0], ["Se", "4b", 0, 0, 0.5]], "relaxed_in": "r²SCAN", "starting_structure": "a calculated one from the Alexandria database"}, "values": {"mean_linear_expansion_at_300_K_1e-6_per_K": 8.9, "expansion_by_axis_at_300_K_1e-6_per_K": {"a": 8.9, "b": 8.9, "c": 8.9}, "thermal_pressure_by_axis_at_300_K_MPa_per_K": {"a": 1.6, "b": 1.6, "c": 1.6}, "compliances_at_0_K_per_TPa": {"S11 + S12": 10.1, "S13": -4.37, "S33": 14.4}, "mean_linear_expansion_by_temperature_1e-6_per_K": {"100 K": 5.1, "200 K": 8.1, "300 K": 8.9, "400 K": 9.2, "500 K": 9.3, "700 K": 9.5, "1000 K": 9.6, "1300 K": 9.6}, "mean_linear_expansion_from_300_to_1000_K_1e-6_per_K": 9.4, "fully_quasi_harmonic_expansion_at_300_K_1e-6_per_K": 9.3, "mean_gruneisen_parameter_at_300_K": 0.95, "mean_frequency_by_third_of_the_modes_cm-1": {"lowest": 74, "middle": 161, "highest": 253}, "gruneisen_parameter_by_third_of_the_modes": {"lowest": 0.0, "middle": 1.7, "highest": 1.2}, "part_of_mean_expansion_by_third_of_the_modes_1e-6_per_K": {"lowest": 0.0, "middle": 5.3, "highest": 3.6}, "thermal_pressure_at_300_K_MPa_per_K": 1.6, "zero_point_swelling_percent_of_volume": 0.42, "volume_at_300_K_Å3_per_atom": 23.97, "density_at_300_K_g_per_cm3": 5.04, "static_bulk_modulus_GPa": 60, "bulk_modulus_at_0_K_GPa": 59, "bulk_modulus_at_300_K_GPa": 57, "heat_capacity_at_constant_pressure_at_300_K_J_per_K_mol_atoms": 23.7, "specific_heat_at_300_K_J_per_g_K": 0.325, "calculated_wavevectors": [{"at": "q = (1/4, 0, 1/4)", "percent_of_zone": 25.0, "modes_as_cm-1_and_gruneisen_parameter": [[38, 0.3], [46, 0.7], [69, 1.3], [76, -0.2], [78, -0.1], [84, -0.2], [88, -0.2], [96, 0.1], [103, 0.2], [152, 1.4], [156, 1.8], [161, 1.8], [171, 2.18], [174, 1.55], [178, 2.01], [181, 2.1], [208, 1.4], [217, 1.21], [243, 1.35], [244, 1.29], [257, 1.21], [282, 1.16], [285, 1.1], [292, 1.08]]}, {"at": "q = (1/4, 0, 3/4)", "percent_of_zone": 25.0, "modes_as_cm-1_and_gruneisen_parameter": [[54, 0.0], [66, 0.5], [69, -0.2], [76, -0.3], [77, -0.4], [80, -0.4], [82, -0.1], [94, -0.1], [104, 1.2], [135, 1.5], [159, 1.5], [165, 1.9], [174, 2.25], [175, 2.28], [182, 1.84], [183, 1.72], [207, 1.26], [216, 1.39], [240, 1.29], [249, 1.21], [270, 1.15], [278, 1.19], [279, 1.15], [289, 1.08]]}, {"at": "q = (1/2, 1/4, 1/4)", "percent_of_zone": 50.0, "modes_as_cm-1_and_gruneisen_parameter": [[59, -0.4], [62, -0.1], [66, -0.4], [70, 0.0], [77, 0.2], [80, -0.1], [85, 0.1], [99, 0.3], [128, 1.2], [148, 1.4], [153, 1.4], [157, 1.5], [170, 2.2], [176, 2.06], [178, 2.12], [184, 1.79], [202, 1.33], [215, 1.39], [242, 1.29], [249, 1.28], [264, 1.16], [275, 1.15], [285, 1.15], [289, 1.11]]}]}, "ground_state": {"method": "r²SCAN", "program": "dft", "energy_above_hull_meV_per_atom": 0, "magnetic_order": "none"}, "notes_on_the_results": {"notes": ["As a check, another set that samples the zone more coarsely (3 special wavevectors, in supercells of up to 32 atoms) gives a mean coefficient of 8.7 × 10⁻⁶/K and a mean Grüneisen parameter of 0.94, both at 300 K. Along an axis the two sets' coefficients differ by up to 0.8 × 10⁻⁶/K. Both sets were chosen by the learned potentials PET-OMAD and PET-MAD, which give 8.8 and 9.2 × 10⁻⁶/K for the mean coefficient at 300 K, on structures that the potentials relaxed and DFT didn't.", "In the coarser set of wavevectors, the Grüneisen parameters of the groups of modes differ by up to 0.05, and their mean frequencies by up to 1%.", "Modes with a negative Grüneisen parameter cancel 4% of what the rest adds to the mean coefficient. In the coarser set that share is 7%.", "In DFT the crystal has no imaginary mode at the wavevectors that were calculated for these numbers, near the volume that zero-point motion gives it. It is stable throughout the zone in the learned potentials PET-OMAD, PET-MAD and PET-OMat, on structures that the potentials relaxed and DFT didn't.", "A separate calculation of its harmonic spectrum, by frozen waves, found no imaginary mode at its own wavevectors.", "The remaining notes are on the crystal's structure and ground state.", "At its size, the gap in r²SCAN is typically 20 to 40% too narrow, by our tests, and can be under half the real one."]}, "run_times": {"this_property": ["The learned potential PET-OMAD, relaxation, and quasi-harmonic phonons in supercells (8-atom unit cell): 2.2 min on 4 vCPUs (AMD EPYC).", "The learned potential PET-MAD, relaxation, and quasi-harmonic phonons in supercells (8-atom unit cell): 3.1 min on 4 vCPUs (AMD EPYC).", "The learned potential PET-OMat, relaxation, and quasi-harmonic phonons in supercells (8-atom unit cell): 2.2 min on 4 vCPUs (AMD EPYC).", "r²SCAN single point, 12 runs (8 atoms, 245 k-points): 7 to 21 s each on 4 vCPUs, summing to 2.5 min.", "r²SCAN single point, 248 runs (32 atoms): from 35 s (72 k-points) to 2.9 min (84 k-points) on 16 vCPUs, summing to 5.7 h.", "Together these used 93 vCPU-hours."]}}